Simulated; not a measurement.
{"formula": "Mg3TeO6", "space_group": "R-3", "property": "lattice thermal conductivity", "of": {"temperature_K": 600}, "method": {"name": "the phonons' Boltzmann equation with three-phonon, four-phonon and isotope scattering, and wave-like tunnelling between branches, on forces from r²SCAN", "program": "The DFT code, phono3py 4.13 and FourPhonon 1.3, with our own scripts for the force constants", "known_error": "In our test of r²SCAN near 300 K on 44 crystals that are bonded in three dimensions, it lay typically 13% above single crystals' measured values and 50% above polycrystals', and one in ten was off by a factor of 2."}, "notes": ["The crystal is taken as perfectly ordered, and any mixing of its elements on one kind of site, as in a solid solution, would usually lower the conductivity, and greatly if their masses differ widely.", "The conductivity is a mean over directions, for the perfect lattice as it is at 0 K, whether or not that survives to this temperature.", "The force constants were fitted to the forces in 70 randomly displaced supercells, with Born charges found by perturbation theory with r²SCAN.", "The strongest bonds set the cubic forces' share, which says little of a loosely held atom.", "The carriers' medians are weighted by the heat that each mode carries, and that of the free path needn't be the product of the other two. These medians follow whichever modes still carry the heat, so more scattering can raise them.", "Branches are counted from the lowest at each wavevector.", "The phonons' mesh has 375 wavevectors, and a listed mode's share of the heat is that of all its equivalent wavevectors together. The modes nearest Γ also stand for the longer waves that the mesh misses, so their shares, and those of the lowest frequencies, depend on the mesh.", "Tunnelling between branches is in the conductivity, and is left out of the shares of the heat and of the medians.", "The grains' walls are taken to scatter every phonon. The values by axis within one grain have the bulk crystal's tunnelling.", "An element's sites are numbered in the order in which the structure lists them.", "Wavevectors q are in the reciprocal axes of the conventional cell.", "The values leave out spin–orbit coupling.", "The remaining notes are on the crystal's structure and ground state.", "The gap in r²SCAN is typically 20 to 30% too narrow, by our tests."], "caution": "The crystal's structure or ground state is in some doubt; see the notes after the results.", "values": {"conductivity_W_per_m_K": 4.2, "conductivity_by_axis_W_per_m_K": {"a": 4.2, "b": 4.2, "c": 4.2}, "isotopically_pure_conductivity_W_per_m_K": 4.2, "conductivity_in_100_nm_grains_W_per_m_K": 3.5, "conductivity_by_axis_within_one_100_nm_grain_W_per_m_K": {"a": 3.5, "b": 3.5, "c": 3.4}, "frequency_below_which_heat_is_carried_in_100_nm_grains_cm-1": {"50%": 94, "90%": 263}, "percent_of_heat_by_the_lowest_three_branches_in_100_nm_grains": 74, "lattice_thermal_diffusivity_mm2_per_s": 1.2, "isochoric_heat_capacity_MJ_per_m3_K": 3.43, "heat_carriers": {"median_free_path_nm": 18, "median_speed_km_per_s": 4.1, "median_lifetime_ps": 3.9, "percent_of_heat_capacity_that_carries_half_the_heat": 0.62}, "frequency_below_which_heat_is_carried_cm-1": {"50%": 82, "90%": 207}, "percent_of_heat_by_frequency_cm-1": {"0 to 50": 25, "50 to 100": 37, "100 to 150": 22, "150 to 200": 5, "200 to 250": 2, "250 to 300": 2, "300 to 350": 2, "over 350": 4}, "percent_of_heat_by_branch": {"1": 21, "2": 36, "3": 22, "4": 4, "5": 4, "6": 2, "7 to 60": 11}, "modes_that_carry_the_most_heat": [{"branch": 2, "at": "q = (1/5, 0, 0)", "equivalent_wavevectors": 6, "frequency_cm-1": 43, "speed_km_per_s": 4.8, "lifetime_ps": 20, "percent_of_heat": 8.2}, {"branch": 3, "at": "q = (1/5, 0, 0)", "equivalent_wavevectors": 6, "frequency_cm-1": 66, "speed_km_per_s": 7.1, "lifetime_ps": 5.4, "percent_of_heat": 4.7}, {"branch": 3, "at": "q = (0, 1/5, 1/5)", "equivalent_wavevectors": 6, "frequency_cm-1": 82, "speed_km_per_s": 7.2, "lifetime_ps": 5.2, "percent_of_heat": 3.8}, {"branch": 2, "at": "q = (0, 0, 1/5)", "equivalent_wavevectors": 2, "frequency_cm-1": 28, "speed_km_per_s": 4.4, "lifetime_ps": 35, "percent_of_heat": 2.8}, {"branch": 1, "at": "q = (0, 0, 1/5)", "equivalent_wavevectors": 2, "frequency_cm-1": 28, "speed_km_per_s": 4.4, "lifetime_ps": 35, "percent_of_heat": 2.8}, {"branch": 1, "at": "q = (1/5, 0, 1/5)", "equivalent_wavevectors": 6, "frequency_cm-1": 44, "speed_km_per_s": 4.1, "lifetime_ps": 12, "percent_of_heat": 2.8}, {"branch": 3, "at": "q = (1/5, 0, 1/5)", "equivalent_wavevectors": 6, "frequency_cm-1": 80, "speed_km_per_s": 7.0, "lifetime_ps": 3.6, "percent_of_heat": 2.5}, {"branch": 2, "at": "q = (1/5, 0, 1/5)", "equivalent_wavevectors": 6, "frequency_cm-1": 48, "speed_km_per_s": 4.8, "lifetime_ps": 6.8, "percent_of_heat": 2.2}], "heat_capacity_weighted_anharmonic_linewidth_percent_of_frequency": 3.9, "cubic_forces_at_classical_thermal_displacements_percent_of_harmonic": 18, "four_phonon_percent_of_heat_carrying_phonons_scattering": 10, "tunnelling_percent_of_conductivity": 20}, "structure": {"cell": {"a": 8.6, "c": 10.323}, "sites": [["Mg", "18f", 0.0404, 0.2654, 0.2111], ["Te", "3a", 0, 0, 0], ["Te", "3b", 0, 0, 0.5], ["O", "18f", 0.025, 0.1857, 0.8844], ["O", "18f", 0.0291, 0.2017, 0.4006]], "relaxed_in": "r²SCAN", "starting_structure": "a calculated one from the Materials Project"}, "ground_state": {"method": "r²SCAN", "program": "dft", "energy_above_hull_meV_per_atom": 0, "magnetic_order": "none"}, "notes_on_the_results": {"notes": ["The conductivity would be 10% higher without four-phonon scattering, and unchanged in the relaxation-time approximation.", "Our own correction for the longest sound waves, which phono3py's mesh samples poorly, gives 12% of the conductivity.", "Tunnelling isn't calculated again for the mean values without four-phonon scattering, with one isotope of each element and in grains, but is held at 0.85 W/(m K).", "By the fitted force constants, the lowest optical mode at Γ is 152 cm⁻¹, moving the atoms mostly perpendicular to c, with 64% of its kinetic energy on Te (37% on Te1 and 27% on Te2), 20% on O (11% on O2) and 16% on Mg; and the lowest mode of the waves that double the cell, at q = (1/2, 0, 1/2), is 103 cm⁻¹, with 49% of its kinetic energy on Te (49% on Te2), 27% on O (22% on O2) and 24% on Mg.", "A separate calculation of its harmonic spectrum, by frozen waves, found no imaginary mode at its own wavevectors.", "The remaining notes are on the crystal's structure and ground state.", "Learned potentials relaxed some other structures of this formula and put them higher, and DFT didn't calculate them, so one may still be lower."]}, "run_times": {"this_property": ["Drawing of randomly displaced supercells: 3 s on 4 vCPUs (AMD EPYC).", "r²SCAN single point, 68 runs: from 7 s (80 atoms, 4 k-points) to 28 s (100 atoms, 4 k-points) on 16 vCPUs, summing to 13 min.", "r²SCAN single point, 6 runs (60 atoms, 4 k-points): 11 to 15 s each on 4 vCPUs (AMD EPYC), summing to 79 s.", "r²SCAN DFPT permittivity and Born charges with their ground state (20 atoms, 54 k-points, further k-points of its own for the field's response): 11 s on 16 vCPUs (AMD EPYC).", "phono3py and FourPhonon, phonon Boltzmann transport with three-phonon scattering and randomly sampled four-phonon processes, after a fit of force constants to given forces (20 atoms, 375 three-phonon q-points): 4.3 min on 16 vCPUs (Intel Xeon).", "Together these used 4.8 vCPU-hours."]}}